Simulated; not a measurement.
{"formula": "LuCoC2", "space_group": "Amm2", "property": "relaxed structure and ground state", "method": {"name": "BLYP", "program": "dft", "in_general": "The crystal is relaxed with density functional theory in a plane-wave PAW code, using BLYP, a GGA functional, with spin. DFT starts from a learned potential's guess (PET-MAD or PET-OMat) where that lies near the starting structure, and from the starting structure too where the guess goes far. A few collinear magnetic orders are tried wherever a moment survives, and the relaxation keeps the starting symmetry unless such an order lowers it. All this is at 0 K, for perfectly ordered crystals, without zero-point energy, spin–orbit coupling, a Hubbard U or long-range dispersion forces."}, "structure": {"cell": {"a": 3.523, "b": 4.506, "c": 6.034}, "sites": [["Lu", "2a", 0, 0, 0], ["Co", "2b", 0.5, 0, 0.3782], ["C", "4e", 0.5, 0.1522, 0.6903]], "relaxed_in": "BLYP", "starting_structure": "a calculated one from the Materials Project", "before_relaxation": {"space_group": "Amm2", "cell": {"a": 3.413, "b": 4.445, "c": 5.909}, "sites": [["Lu", "2a", 0, 0, 0], ["Co", "2b", 0.5, 0, 0.3832], ["C", "4e", 0.5, 0.1548, 0.6931]]}}, "values": {"volume_Å3_per_atom": 11.97, "density_g_per_cm3": 8.94, "formation_energy_eV_per_atom": -0.312, "band_gap_eV": 0.0, "magnetic_order": "none"}, "notes_on_the_results": {"notes": ["Relaxed LuCoC₂: space group Amm2, 4 atoms in the primitive cell, 11.97 Å³ per atom, 8.94 g/cm³", "Neighbours: Lu has 8 C (4 at 2.62 and 4 at 2.66 Å) and 6 Co (2 at 2.88 and 4 at 2.95 Å). Co has 4 C (2 at 1.93 and 2 at 2.00 Å) and 6 Lu (2 at 2.88 and 4 at 2.95 Å). C has 1 C at 1.37 Å, 2 Co at 1.93 and 2.00 Å and 4 Lu (2 at 2.62 and 2 at 2.66 Å). The shortest Lu–Lu distance is 3.52 Å and Co–Co 3.52 Å.", "Formation energy: −0.312 eV per atom, from hcp Lu (space group P6_3/mmc), ferromagnetic hcp Co (space group P6_3/mmc) and graphite (space group P6_3/mmc).", "Magnetism: no moments. No lower state came from starting with parallel or opposed spins.", "Band gap (BLYP): none, so it is a metal. The density of states at the Fermi level, averaged over about 0.1 eV, is 0.40 per eV per atom."]}, "run_times": {"this_calculation": ["BLYP single point, 11 runs: from 5 s (4 atoms, 192 k-points, spin-polarised) to 12 s (8 atoms, 320 k-points, spin-polarised, light settings) on 4 vCPUs (AMD EPYC), summing to 85 s.", "BLYP relaxation (4 atoms, 900 k-points, 6 steps): 9 s on 4 vCPUs (AMD EPYC).", "BLYP relaxation (4 atoms, 4,500 k-points, 5 steps): 16 s on 16 vCPUs (AMD EPYC).", "BLYP single point with band energies (4 atoms, 972 k-points, bands at 672 k-points): 14 s on 4 vCPUs (AMD EPYC).", "Together these used 11 vCPU-minutes."]}}